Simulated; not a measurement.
{"series": "Guests making the same hops into vacancies of amorphous Ni₅₀Ta₅₀, in which only the guest changes", "guest": "Zn", "host": "amorphous Ni₅₀Ta₅₀", "what": "One Zn atom on a site of Ni or Ta, hopping into a vacancy of that site's element beside it. A real glass needn't diffuse by vacancies, which can close up, above all when it's warm.", "method": "Plane-wave PAW DFT in our DFT code, in neutral cells at the host's own lattice, with a Gaussian smearing of 0.1 eV and no vibrational terms. r²SCAN relaxed the atoms to about 0.025 eV/Å, and ran climbing-image elastic bands to 0.06, at the one k-point (¼, ¼, ¼) and without the program's default test that a top has only one unstable direction. Its energies are single points with a search for lower electronic states, on a shifted 2×2×2 mesh, with a smooth cutoff centred on 510 eV, and are extrapolated to no smearing. PBEsol and RPBE have the same structures, scaled to the host's volume in that functional, with no relaxation or search of their own, so a very low barrier can come out negative. They start from r²SCAN's state, or for a foreign guest from V to Ni afresh, with a moment on it.", "search": "The learned potential PET-MAD-S 1.6 tried 96 random vacancies, each with up to three of its nearest like atoms. 76 stayed open at both ends of a hop with a barrier, and each took its easiest such hop. r²SCAN ran 12 of them for the host's own atom, and these are among those that it confirmed. So they aren't a fair sample of all its sites, and probably favour that atom over a guest. A guest starts from that atom's band. The potential also relaxed three bowed paths for it, and r²SCAN ran the lowest that went another way, if that was about as low. Other neighbours' hops, and the vacancy's way back round the guest, weren't tried.", "definitions": "The substitution energy is that of exchanging a host atom for the guest, with both elements as reservoirs. It and the binding count from any lower state to which the host relaxed once its atom was put back (host_settled_by_eV). A vacancy's formation energy is against its own element too. The binding is positive where the guest makes the vacancy cheaper to form. The barrier is the path's top over its start. The activation over the host's own atom is the guest's barrier, less that atom's on the same hop and less the binding. An element's reference is its crystal, relaxed in each functional: hexagonal close-packed Zn; face-centred cubic Ni (μB an atom: 0.7 in r²SCAN, 0.6 in PBEsol, 0.7 in RPBE); body-centred cubic Ta. A rate is (kT/h) exp(−barrier/kT), with that prefactor assumed, for a guest that is already at the start. It ignores the hop back, and so is no rate of diffusion. Neighbours lie within 0.45 Å of the sum of the two covalent radii. Charges and volumes are Bader's, and are null where the program warned of unstable basins at or beside the guest, and for Be, whose charges proved erratic. Moments are Hirshfeld's, and in a host that is otherwise no magnet a small one on the cell alone may be an artefact. atoms_near lists those within 3.6 Å of the guest, by their x, y and z from it in Å. band is at the one k-point, and gives each image's distance of the guest from its start in Å, and its energy in eV. Of the other bands, an unfinished one was usually stopped as too high, so its top is no saddle, and one to no well ends under 0.05 eV below its top. band's_warnings are the program's own codes. estimated_change_at_a_relaxed_volume_eV comes from the pressures and the bulk modulus, and isn't included in any value.", "lab_check": "This missed its check. In 14 cases in glasses of metals alone, changes between guests in the main method's mean activation over the host's own atom were set against those in measured activation energies of diffusion (Hahn et al., 1987; Dörner and Mehrer, 1991; Sharma et al., 1994; Faupel et al., 2003). They were off by a mean of 0.28 eV, or 99% of their measured size, and 3 of the 6 over 0.3 eV had the right sign. No barrier, binding, substitution energy or vacancy's energy was checked by itself.", "known_errors": "Sites differ, and one guest's barriers in one host scatter by a median 60% of their mean. A missed path leaves a barrier too high. Twice as many bowed paths from another seed moved 48 barriers by a mean of 0.000 eV (0.0% of their mean size). Going from the one k-point to the mesh moved 1309 barriers of voids and vacancies by a mean of 0.05 eV (5% of their mean size), and a 3×3×3 mesh then moved 16 voids' barriers by a mean of 0.02 eV (1% of their mean size). VASP's r²SCAN, on the same structures, differed from 23 barriers by a mean of 0.005 eV (0.5% of their mean size). The test of a top's order left 13 voids' barriers unchanged, 12 of them in metallic glasses. Three more, in trial cells of nitrides, gave no comparison, as the repeat found a lower start. No larger cell was tried.", "the_host": {"cells": "3 periodic cells with no surface, chosen from four or five for a low energy and no strong Bragg peak, though so small a cell can be partly ordered or demixed. Learned potentials quenched them from the melt (NEP89, under 1 GPa, at about 2 and 8 K/ps). The learned PET-MAD-S 1.6 annealed each briefly and kept whichever of 450 or more local disturbances, swaps of unlike atoms among them, lowered it, and r²SCAN relaxed it to about zero stress. Such a glass can still settle further, and a deposited film can be more porous, less pure or crystalline.", "atoms_in_a_cell": {"Ni": 50, "Ta": 50}, "in_r²SCAN_without_spin": {"density_g_cm3": 13.91, "one_cell's_rough_bulk_modulus_GPa": 230, "states_at_the_Fermi_level_per_eV_and_atom": 0.83, "mean_Bader_charges_e": {"Ni": -0.81, "Ta": 0.81}}}, "over_the_hops": {"on_Ni_sites": {"substitution_energy_eV": {"count": 2, "mean": {"r²SCAN": 0.5, "PBEsol": 0.59, "RPBE": 0.63}, "r²SCAN's_range": [0.36, 0.64], "r²SCAN's_standard_error": 0.14, "methods'_agreement_beyond_0.05_eV": {"on_each_member's_sign": {"agree": 2, "disagree": 0}, "on_each_pair's_order": {"agree": 1, "disagree": 0}}}, "binding_to_the_vacancy_eV": {"count": 2, "mean": {"r²SCAN": -0.1, "PBEsol": -0.06, "RPBE": -0.07}, "r²SCAN's_range": [-0.17, -0.03], "r²SCAN's_standard_error": 0.07, "methods'_agreement_beyond_0.05_eV": {"on_each_member's_sign": {"agree": 1, "disagree": 0, "too_close_to_tell": 1}, "on_each_pair's_order": {"agree": 1, "disagree": 0}}}, "barrier_eV": {"count": 2, "mean": {"PBEsol": 1.45, "RPBE": 1.27}, "r²SCAN's_range": [0.43], "r²SCAN's_standard_error": 1.04, "methods'_agreement_beyond_0.05_eV": {"on_each_member's_sign": {"agree": 2, "disagree": 0}, "on_each_pair's_order": {"agree": 1, "disagree": 0}}}, "activation_over_the_host's_own_atom_eV": {"count": 2, "mean": {"PBEsol": 0.01, "RPBE": -0.01}, "r²SCAN's_range": [-0.33], "r²SCAN's_standard_error": 0.37, "methods'_agreement_beyond_0.05_eV": {"on_each_member's_sign": {"agree": 2, "disagree": 0}, "on_each_pair's_order": {"agree": 1, "disagree": 0}}}}, "on_Ta_sites": {"substitution_energy_eV": {"count": 2, "mean": {"r²SCAN": -0.13, "PBEsol": -0.11}, "r²SCAN's_range": [-0.13, -0.12], "r²SCAN's_standard_error": 0.01, "methods'_agreement_beyond_0.05_eV": {"on_each_member's_sign": {"agree": 1, "disagree": 0, "too_close_to_tell": 1}, "on_each_pair's_order": {"agree": 0, "disagree": 0, "too_close_to_tell": 1}}}, "binding_to_the_vacancy_eV": {"count": 2, "mean": {"r²SCAN": -0.11, "PBEsol": -0.09, "RPBE": -0.02}, "r²SCAN's_range": [-0.14, -0.09], "r²SCAN's_standard_error": 0.02, "methods'_agreement_beyond_0.05_eV": {"on_each_member's_sign": {"agree": 0, "disagree": 0, "too_close_to_tell": 2}, "on_each_pair's_order": {"agree": 0, "disagree": 0, "too_close_to_tell": 1}}}, "barrier_eV": {"count": 2, "mean": {"r²SCAN": 0.25, "PBEsol": 0.22, "RPBE": 0.2}, "r²SCAN's_range": [0.24, 0.26], "r²SCAN's_standard_error": 0.01, "methods'_agreement_beyond_0.05_eV": {"on_each_member's_sign": {"agree": 2, "disagree": 0}, "on_each_pair's_order": {"agree": 0, "disagree": 0, "too_close_to_tell": 1}}}, "activation_over_the_host's_own_atom_eV": {"count": 2, "mean": {"r²SCAN": 0.17, "PBEsol": 0.18, "RPBE": 0.0}, "r²SCAN's_range": [0.08, 0.25], "r²SCAN's_standard_error": 0.08, "methods'_agreement_beyond_0.05_eV": {"on_each_member's_sign": {"agree": 1, "disagree": 1}, "on_each_pair's_order": {"agree": 1, "disagree": 0}}}}}, "hops": [{"hop": 1, "cell": 1, "between_sites_of": "Ni", "barrier_eV": {"r²SCAN": 0.43, "PBEsol": 0.38, "RPBE": 0.36}, "end_over_start_eV": {"r²SCAN": 0.24, "PBEsol": 0.22, "RPBE": 0.2}, "substitution_energy_eV": {"r²SCAN": 0.64, "PBEsol": 0.73, "RPBE": 0.77}, "binding_to_the_vacancy_eV": {"r²SCAN": -0.17, "PBEsol": -0.13, "RPBE": -0.11}, "activation_over_the_host's_own_atom_eV": {"r²SCAN": -0.33, "PBEsol": -0.35, "RPBE": -0.36}, "barrier_of_the_host's_own_atom_eV": {"r²SCAN": 0.93, "PBEsol": 0.86, "RPBE": 0.83}, "vacancy's_formation_energy_with_no_guest_eV": {"r²SCAN": 1.58, "PBEsol": 1.68, "RPBE": 1.55}, "log10_of_the_hop's_rate_per_s": {"100 °C": {"r²SCAN": 7.1, "PBEsol": 7.7, "RPBE": 8.0, "spread": 0.9}, "400 °C": {"r²SCAN": 10.0, "PBEsol": 10.3, "RPBE": 10.4, "spread": 0.4}}, "in_r²SCAN": {"with_no_vacancy": {"distance_from_the_site_Å": 0.1, "neighbours": {"Ni": {"count": 2, "shortest_Å": 2.33, "mean_Å": 2.39}, "Ta": {"count": 8, "shortest_Å": 2.62, "mean_Å": 2.76}}, "charge_e": -0.55, "volume_Å³": 13.8, "moment_μB": 0.0}, "at_the_start": {"neighbours": {"Ni": {"count": 1, "shortest_Å": 2.53, "mean_Å": 2.53}, "Ta": {"count": 8, "shortest_Å": 2.61, "mean_Å": 2.74}}, "charge_e": -0.71, "volume_Å³": 15.8, "moment_μB": 0.0}, "at_the_top": {"neighbours": {"Ta": {"count": 8, "shortest_Å": 2.51, "mean_Å": 2.84}}, "charge_e": -0.58, "volume_Å³": 16.3, "moment_μB": 0.0, "atoms_near": "Ta 0.66 1.30 -2.04; Ta 0.56 -2.08 1.41; Ta -1.58 0.02 2.08; Ta -1.41 2.38 0.47; Ta 2.01 -1.34 -1.47; Ta -2.74 0.03 -1.47; Ta 2.89 1.13 -0.26; Ta -2.14 -2.35 0.02; Ni 0.40 -3.06 -0.88; Ni 0.09 1.84 2.81; Ta -1.00 -1.91 -2.65; Ta 1.49 3.02 0.84; Ta 2.36 0.54 2.65"}, "moving_most_across_the_top": "the guest", "at_the_end": {"neighbours": {"Ni": {"count": 1, "shortest_Å": 2.71, "mean_Å": 2.71}, "Ta": {"count": 8, "shortest_Å": 2.54, "mean_Å": 2.74}}, "charge_e": -0.66, "volume_Å³": 15.7, "moment_μB": 0.0}, "jump_Å": 1.86, "neighbours_left_behind": 4, "other_atoms_that_moved_over_1_Å": [], "band": [[0.0, 0.0], [0.3, 0.1], [0.7, 0.36], [1.1, 0.48], [1.3, 0.43], [1.7, 0.32], [1.9, 0.28]], "moved_with_spin": false, "rise_in_the_cell's_pressure_from_start_to_top_GPa": -0.07, "estimated_change_at_a_relaxed_volume_eV": {"barrier": 0.0}}}, {"hop": 2, "cell": 1, "between_sites_of": "Ni", "barrier_eV": {"PBEsol": 2.51, "RPBE": 2.19}, "end_over_start_eV": {"r²SCAN": 2.0, "PBEsol": 2.11, "RPBE": 1.86}, "substitution_energy_eV": {"r²SCAN": 0.36, "PBEsol": 0.46, "RPBE": 0.49}, "binding_to_the_vacancy_eV": {"r²SCAN": -0.03, "PBEsol": 0.0, "RPBE": -0.02}, "activation_over_the_host's_own_atom_eV": {"PBEsol": 0.38, "RPBE": 0.33}, "barrier_of_the_host's_own_atom_eV": {"r²SCAN": 2.12, "PBEsol": 2.13, "RPBE": 1.87}, "vacancy's_formation_energy_with_no_guest_eV": {"r²SCAN": 0.81, "PBEsol": 0.81, "RPBE": 0.8}, "log10_of_the_hop's_rate_per_s": {"100 °C": {"r²SCAN": -20.9, "PBEsol": -21.0, "RPBE": -16.6, "spread": 4.4}, "400 °C": {"r²SCAN": -5.6, "PBEsol": -5.6, "RPBE": -3.2, "spread": 2.4}}, "in_r²SCAN": {"with_no_vacancy": {"distance_from_the_site_Å": 0.2, "neighbours": {"Ni": {"count": 6, "shortest_Å": 2.38, "mean_Å": 2.48}, "Ta": {"count": 6, "shortest_Å": 2.66, "mean_Å": 2.85}}, "charge_e": -0.16, "volume_Å³": 12.2, "moment_μB": 0.0}, "at_the_start": {"neighbours": {"Ni": {"count": 5, "shortest_Å": 2.39, "mean_Å": 2.47}, "Ta": {"count": 7, "shortest_Å": 2.63, "mean_Å": 2.91}}, "charge_e": -0.3, "volume_Å³": 13.2, "moment_μB": 0.0, "atoms_near": "Ni -2.29 -0.41 0.51; Ni 1.03 -1.63 -1.43; Ni -1.67 1.67 -0.67; Ni 2.42 0.31 -0.45; Ta -0.88 1.35 2.07; Ni -1.53 -0.16 -2.14; Ta 1.48 -1.81 1.27; Ta 1.01 0.89 -2.37; Ta 1.96 1.32 1.87; Ta -1.22 -2.60 -0.92; Ta 0.71 3.00 -0.08; Ta -1.29 -2.17 2.06"}, "at_the_top": {"neighbours": {"Ni": {"count": 2, "shortest_Å": 2.54, "mean_Å": 2.6}, "Ta": {"count": 6, "shortest_Å": 2.46, "mean_Å": 2.7}}, "charge_e": -0.45, "volume_Å³": 14.6, "moment_μB": 0.0, "atoms_near": "Ta -1.37 2.04 0.00; Ta 1.50 -1.92 -0.44; Ni -2.13 -0.25 -1.38; Ta -1.45 -2.17 0.39; Ni 1.79 0.64 -1.85; Ta 1.96 1.78 0.29; Ta -0.57 -0.34 2.74; Ta 2.28 -0.38 2.13; Ni 0.59 -2.49 1.89; Ni 0.70 -1.20 -2.99; Ta -3.06 -0.27 1.40; Ni 3.39 -0.42 -0.11; Ta 0.35 2.28 2.68"}, "moving_most_across_the_top": "the guest", "at_the_end": {"neighbours": {"Ni": {"count": 2, "shortest_Å": 2.7, "mean_Å": 2.74}, "Ta": {"count": 8, "shortest_Å": 2.49, "mean_Å": 2.68}}, "charge_e": -0.83, "volume_Å³": 14.9, "moment_μB": 0.0}, "jump_Å": 2.48, "neighbours_left_behind": 7, "other_atoms_that_moved_over_1_Å": [], "band": [[0.0, 0.0], [0.1, 0.08], [0.2, 0.3], [0.7, 1.11], [1.2, 2.13], [1.8, 2.52], [2.3, 2.38], [2.15], [2.06]], "moved_with_spin": false, "rise_in_the_cell's_pressure_from_start_to_top_GPa": 1.07, "estimated_change_at_a_relaxed_volume_eV": {"barrier": 0.03}}}, {"hop": 3, "cell": 2, "between_sites_of": "Ta", "barrier_eV": {"r²SCAN": 0.24, "PBEsol": 0.22, "RPBE": 0.19}, "end_over_start_eV": {"r²SCAN": -0.12, "PBEsol": -0.1, "RPBE": -0.08}, "substitution_energy_eV": {"r²SCAN": -0.12, "PBEsol": -0.09, "RPBE": -0.02}, "binding_to_the_vacancy_eV": {"r²SCAN": -0.09, "PBEsol": -0.03, "RPBE": 0.01}, "activation_over_the_host's_own_atom_eV": {"r²SCAN": 0.08, "PBEsol": 0.08, "RPBE": -0.07}, "barrier_of_the_host's_own_atom_eV": {"r²SCAN": 0.25, "PBEsol": 0.17, "RPBE": 0.26}, "vacancy's_formation_energy_with_no_guest_eV": {"r²SCAN": 1.51, "PBEsol": 1.63}, "log10_of_the_hop's_rate_per_s": {"100 °C": {"r²SCAN": 9.6, "PBEsol": 9.9, "RPBE": 10.3, "spread": 0.7}, "400 °C": {"r²SCAN": 11.3, "PBEsol": 11.5, "RPBE": 11.7, "spread": 0.4}}, "in_r²SCAN": {"with_no_vacancy": {"distance_from_the_site_Å": 0.1, "neighbours": {"Ni": {"count": 4, "shortest_Å": 2.43, "mean_Å": 2.67}, "Ta": {"count": 8, "shortest_Å": 2.6, "mean_Å": 2.9}}, "charge_e": -0.27, "volume_Å³": 13.7, "moment_μB": 0.0}, "at_the_start": {"neighbours": {"Ni": {"count": 3, "shortest_Å": 2.45, "mean_Å": 2.56}, "Ta": {"count": 7, "shortest_Å": 2.75, "mean_Å": 2.94}}, "charge_e": -0.11, "volume_Å³": 15.0, "moment_μB": 0.0}, "at_the_top": {"neighbours": {"Ni": {"count": 3, "shortest_Å": 2.44, "mean_Å": 2.57}, "Ta": {"count": 4, "shortest_Å": 2.71, "mean_Å": 2.79}}, "charge_e": -0.02, "volume_Å³": 15.1, "moment_μB": 0.0}, "moving_most_across_the_top": "the guest", "at_the_end": {"neighbours": {"Ni": {"count": 6, "mean_Å": 2.65}, "Ta": {"count": 6, "shortest_Å": 2.8, "mean_Å": 2.93}}, "charge_e": 0.01, "volume_Å³": 14.0, "moment_μB": 0.0}, "jump_Å": 1.84, "neighbours_left_behind": 4, "other_atoms_that_moved_over_1_Å": [], "band": [[0.0, 0.0], [0.2, 0.04], [0.6, 0.14], [0.9, 0.19], [1.2, 0.13], [1.6, -0.09], [1.8, -0.17]], "moved_with_spin": false, "rise_in_the_cell's_pressure_from_start_to_top_GPa": -0.01, "estimated_change_at_a_relaxed_volume_eV": {"barrier": 0.0}}}, {"hop": 4, "cell": 3, "between_sites_of": "Ta", "barrier_eV": {"r²SCAN": 0.26, "PBEsol": 0.22, "RPBE": 0.2}, "end_over_start_eV": {"r²SCAN": -0.24, "PBEsol": -0.29, "RPBE": -0.25}, "substitution_energy_eV": {"r²SCAN": -0.13, "PBEsol": -0.13, "RPBE": -0.07}, "binding_to_the_vacancy_eV": {"r²SCAN": -0.14, "PBEsol": -0.15, "RPBE": -0.04}, "activation_over_the_host's_own_atom_eV": {"r²SCAN": 0.25, "PBEsol": 0.27, "RPBE": 0.07}, "barrier_of_the_host's_own_atom_eV": {"r²SCAN": 0.15, "PBEsol": 0.1, "RPBE": 0.17}, "vacancy's_formation_energy_with_no_guest_eV": {"r²SCAN": 2.99, "PBEsol": 3.06, "RPBE": 2.75}, "log10_of_the_hop's_rate_per_s": {"100 °C": {"r²SCAN": 9.3, "PBEsol": 9.9, "RPBE": 10.2, "spread": 0.9}, "400 °C": {"r²SCAN": 11.2, "PBEsol": 11.5, "RPBE": 11.7, "spread": 0.5}}, "in_r²SCAN": {"with_no_vacancy": {"distance_from_the_site_Å": 0.1, "neighbours": {"Ni": {"count": 5, "shortest_Å": 2.39, "mean_Å": 2.63}, "Ta": {"count": 7, "shortest_Å": 2.72, "mean_Å": 2.88}}, "charge_e": -0.14, "volume_Å³": 13.1, "moment_μB": 0.0}, "at_the_start": {"neighbours": {"Ni": {"count": 5, "shortest_Å": 2.4, "mean_Å": 2.56}, "Ta": {"count": 7, "shortest_Å": 2.86, "mean_Å": 3.06}}, "charge_e": 0.1, "volume_Å³": 14.4, "moment_μB": 0.0, "atoms_near": "Ni 1.10 1.54 1.48; Ni -1.55 -0.73 -1.80; Ni -0.02 -2.42 -0.66; Ni 0.07 0.92 -2.53; Ni 0.47 2.57 -0.69; Ta 1.75 -1.92 1.19; Ta -1.39 1.93 1.74; Ta -2.92 -0.32 0.43; Ta -1.93 1.92 -1.22; Ta 0.42 -0.12 3.13; Ta -1.02 -2.53 1.70; Ta 0.56 -1.40 -2.92; Ni -2.26 -0.53 2.70"}, "at_the_top": {"neighbours": {"Ni": {"count": 6, "shortest_Å": 2.42, "mean_Å": 2.64}, "Ta": {"count": 2, "shortest_Å": 2.79, "mean_Å": 2.84}}, "charge_e": 0.25, "volume_Å³": 14.7, "moment_μB": 0.0, "atoms_near": "Ni 0.10 1.45 1.93; Ni -0.88 0.90 -2.11; Ni -0.49 2.53 -0.23; Ni -0.98 -2.41 -0.15; Ta 0.81 -2.03 1.73; Ni -2.47 -0.72 -1.28; Ni 1.38 -2.39 -0.84; Ta -0.42 -1.45 -2.48; Ni 2.08 2.29 0.75; Ta 2.40 0.31 2.44; Ni 3.06 -1.37 0.75; Ta -2.88 1.89 -0.75"}, "moving_most_across_the_top": "the guest", "at_the_end": {"neighbours": {"Ni": {"count": 8, "shortest_Å": 2.57, "mean_Å": 2.71}, "Ta": {"count": 6, "shortest_Å": 3.05, "mean_Å": 3.13}}, "charge_e": 0.2, "volume_Å³": 14.1, "moment_μB": 0.0}, "jump_Å": 2.41, "neighbours_left_behind": 7, "other_atoms_that_moved_over_1_Å": [], "band": [[0.0, 0.0], [0.7, 0.18], [1.1, 0.24], [1.3, 0.21], [1.8, 0.03], [2.1, -0.17], [2.4, -0.24]], "moved_with_spin": false, "rise_in_the_cell's_pressure_from_start_to_top_GPa": -0.09, "estimated_change_at_a_relaxed_volume_eV": {"barrier": 0.0}}}], "run_times": ["r²SCAN relaxations and elastic bands in our DFT code, for a hop into a vacancy, 7 runs (99 atoms): 27 to 48 s each on one H100.", "searches for lower electronic states, and single points in r²SCAN, PBEsol and RPBE, in our DFT code, 6 runs (99 to 100 atoms): 58 to 183 s each on one H200.", "a search for paths on the learned potential PET-MAD-S 1.6, 4 runs (99 atoms): 338 to 534 s each on 4 vCPUs (AMD EPYC, Intel Xeon).", "searches for lower electronic states, and single points in r²SCAN, PBEsol and RPBE, in our DFT code, 9 runs (99 to 100 atoms): 56 to 200 s each on one H100.", "r²SCAN relaxations in our DFT code, of a guest on the host's site, 4 runs (100 atoms): 266 to 412 s each on 8 vCPUs (AMD EPYC 9755, Intel Xeon 6975P-C).", "r²SCAN relaxations and elastic bands in our DFT code, for a hop into a vacancy (99 atoms): 27 s on one H200.", "r²SCAN relaxation of an element's crystal in our DFT code, 3 runs (1 to 2 atoms): 7 to 11 s each on 8 vCPUs (AMD EPYC).", "PBEsol relaxation of an element's crystal in our DFT code, 3 runs (1 to 2 atoms): 6 to 8 s each on 8 vCPUs (AMD EPYC).", "RPBE relaxation of an element's crystal in our DFT code, 3 runs (1 to 2 atoms): 7 to 9 s each on 8 vCPUs (AMD EPYC)."]}